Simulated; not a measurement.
{"formula": "Sr5PdAg2", "space_group": "Pbam", "property": "plasma frequency and Fermi velocity", "method": {"name": "r²SCAN", "program": "The DFT code and BoltzTraP2 26.3.1", "known_error": "In our tests on 28 metals, its plasma frequencies missed the measured ones by 13% in the median and were mostly too high, most of all in the magnets Fe and FeSn, at 1.7 and 2.6 times the measured."}, "notes": ["BoltzTraP2 interpolated the bands from 1192 irreducible k-points. The sums over the Fermi surface are at 300 K, without spin–orbit coupling. The plasma frequency is Drude's, unscreened. All electrons are taken to have one mean free path λ, which isn't calculated. Correlations that make electrons heavier are left out."], "values": {"plasma_frequency_eV": 2.58, "rms_fermi_velocity_1e5_m_per_s": 3.76, "resistivity_times_mean_free_path_1e-16_ohm_m2": 29.2, "lowest_plasma_frequency_eV": 2.32, "highest_plasma_frequency_eV": 2.79, "resistivity_times_mean_free_path_along_best_axis_1e-16_ohm_m2": 25.6, "resistivity_times_mean_free_path_along_worst_axis_1e-16_ohm_m2": 34.2}, "structure": {"cell": {"a": 8.845, "b": 13.667, "c": 4.68}, "sites": [["Sr", "2a", 0, 0, 0], ["Sr", "4g", 0.1629, 0.3044, 0], ["Sr", "4h", 0.1722, 0.5869, 0.5], ["Pd", "2c", 0, 0.5, 0], ["Ag", "4h", 0.043, 0.8276, 0.5]], "relaxed_in": "r²SCAN", "starting_structure": "a calculated one from the Alexandria database"}, "ground_state": {"method": "r²SCAN", "program": "dft", "energy_above_hull_meV_per_atom": 28, "magnetic_order": "none"}, "notes_on_the_results": {"notes": ["The plasma frequency is 2.79 eV along c, 2.62 along b and 2.32 along a, with a root mean square of 2.58. On their own k-mesh, these sums have 0.64 states per eV and atom at the Fermi level.", "The resistivity times λ is 25.6 × 10⁻¹⁶ Ω m² along c, 29.1 along b and 34.2 along a, with a harmonic mean of 29.2."]}, "run_times": {"this_property": ["r²SCAN single point with band energies, 10 runs (16 atoms, 72 k-points): from 13 s (bands at 36 k-points) to 58 s (bands at 320 k-points) on 16 vCPUs, summing to 6.4 min.", "BoltzTraP2, band interpolation and Boltzmann transport, 5 runs (16 atoms, 9 bands): from 2 s (36 irreducible k-points) to 8 s (1,192 irreducible k-points) on 4 vCPUs (AMD EPYC), summing to 20 s.", "Together these used 1.7 vCPU-hours."]}}